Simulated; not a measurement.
{"formula": "PaGeO4Cl", "space_group": "C2/m", "property": "Bader charges", "method": {"name": "r²SCAN, with Bader's analysis of the density", "program": "our DFT code", "known_error": "In our tests on over 100 crystals, our DFT code's and VASP's mean charges of an element differed by 0.01 e in the median, and by about 0.3 e at most, in perchlorates, where our DFT code's match a calculation with all the electrons."}, "notes": ["A Bader charge is not an oxidation state: in a salt it's usually smaller, and in an alloy it also counts how the atoms share the space.", "Our own script averages the atoms' charges, and gives any maximum of the density on a bond between two like atoms of a non-metal or metalloid to those atoms.", "The values leave out spin–orbit coupling.", "The remaining notes are on the crystal's structure and ground state.", "Few compounds of Pa have been made, so a missing competing phase is likelier than usual.", "Where empty 5f levels set the gap, that in r²SCAN can be far narrower than a hybrid functional's, and we haven't tested it against measurement.", "With spin–orbit coupling a gap in r²SCAN is usually too narrow, so it needn't be nearer the real one than the gap without."], "values": {"mean_charges_e": {"Pa": 3.05, "Ge": 2.53, "O": -1.23, "Cl": -0.64}, "mean_basin_volumes_Å3": {"Pa": 15.5, "Ge": 8.0, "O": 15.1, "Cl": 28.4}}, "structure": {"cell": {"a": 10.09, "b": 6.918, "c": 6.774, "beta": 107.01}, "sites": [["Pa", "4i", 0.2416, 0, 0.142], ["Ge", "4i", 0.3627, 0, 0.7276], ["O", "4i", 0.287, 0, 0.4635], ["O", "4i", 0.4584, 0, 0.2117], ["O", "8j", 0.1993, 0.3098, 0.1485], ["Cl", "4i", 0.0152, 0, 0.7715]], "relaxed_in": "r²SCAN", "starting_structure": "a calculated one from the Alexandria database"}, "ground_state": {"method": "r²SCAN", "program": "our DFT code", "energy_above_hull_meV_per_atom": 40, "magnetic_order": "none"}, "run_times": {"this_property": ["Our DFT code, r²SCAN single point with Bader charges (14 atoms, 180 k-points): 67 s on 4 vCPUs (Intel Xeon)."]}}